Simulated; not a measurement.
{"property": "migration barrier, by several methods", "host": "ZrSiO4", "host_structure": "zircon-type", "defect": "interstitial Cu", "charge": 1, "unpaired_electrons": 0, "definition": "The highest point of the lowest path that was found on which the guest can travel without end in at least one direction, counted from the defect's lowest form (a form is a relaxed local minimum), at a fixed charge and spin. As for diffusion in equilibrium, the path needn't pass through that form, though a guest that starts there has to get out of it first. The guest may take a host atom's site while that atom stays beside it (within 3.3 Å for the lowest form, unless the path has a lower one, and about 4.7 Å on the way, or 0.3 Å more in the larger cell). It leaves out the energy to form the defect, and any trapping at others. That path is r²SCAN's, for travel along [0 0 1]. A rough first look in r²SCAN tried the charges +2, +1 and 0. This one was taken as the lowest of those over part of the gap. It needn't be the stable one at a given Fermi level.", "in_every_method": "The structures are r²SCAN's, in fixed supercells on the host's r²SCAN lattice, and the other methods' values are at those. A method shares the doubts of those that it builds on. There is no zero-point, thermal or spin–orbit term, and the two functionals have no added dispersion term. The values are for supercells with no spin polarisation, and a state with opposite moments on two parts of the defect can be lower. A charged cell has a uniform background, and no correction, which would nearly cancel in a barrier.", "check_against_measurements": "The only measured barriers of interstitials in oxides were of H, Li and He in TiO₂, SnO₂ and In₂O₃. The methods agreed far better with each other than with those. The search can miss a lower form or path, which no later method would mend, and a measured barrier can include trapping or be along a harder direction.", "methods": [{"method": "r²SCAN", "program": "dft", "how": "Plane-wave PAW DFT, on the host's r²SCAN lattice, with the supercell fixed and all atoms free. Forms were relaxed from many starts and joined by climbing-image elastic bands, in r²SCAN at 420 eV, in 96 sites with one mean-value k-point. The search then went on from its low forms and hops in 324 sites with the Γ point. In all it took 59 relaxations and 29 bands in r²SCAN. r²SCAN's barrier is from single points on the deciding structures, at 520 eV with one mean-value k-point. Those runs were made earlier, and aren't among the times below.", "known_error": "It missed 5 measured barriers in oxides by 0.42 eV on average (at worst 1.16 too low).", "barrier_eV": 0.04}, {"method": "HSE06", "program": "dft", "how": "r²SCAN's value, plus the change from r²SCAN to HSE06 in self-consistent single points, in 96 sites at 520 eV with one mean-value k-point.", "known_error": "It missed 5 measured barriers in oxides by 0.44 eV on average (at worst 1.17 too low).", "barrier_eV": 0.05}, {"method": "RPA+ on r²SCAN's orbitals", "program": "dft", "how": "r²SCAN's value, plus the change from r²SCAN to exact exchange with random-phase correlation and a local short-range correction, evaluated once on r²SCAN's orbitals. That is for the whole cell of 96 sites at 500 eV, without the cores' correlation, at the one k-point (½, ½, 0).", "known_error": "It missed 5 measured barriers in oxides by 0.47 eV on average (at worst 1.16 too low). Another k-point moved its change by up to 0.24 eV in a test with a small gap, and by 0.03 or less in four others.", "barrier_eV": 0.05, "each_run_with_its_scf": ["21.2 minutes on 32 vCPUs, with 22 GiB", "19.2 minutes on 32 vCPUs, with 22 GiB"]}, {"method": "RPA+ on HSE06's orbitals", "program": "dft", "how": "HSE06's value, plus the change from HSE06 to exact exchange with random-phase correlation and a local short-range correction, evaluated once on HSE06's orbitals. That is for the whole cell of 96 sites at 500 eV, without the cores' correlation, at the one k-point (½, ½, 0).", "known_error": "It missed 5 measured barriers in oxides by 0.47 eV on average (at worst 1.16 too low). Other k-points moved its change by up to 0.05 eV in five hops in Si and Ge.", "barrier_eV": 0.05, "each_run_with_its_scf": ["29.0 minutes on 32 vCPUs, with 33 GiB", "25.6 minutes on 32 vCPUs, with 33 GiB"]}, {"method": "CCSD(T) embedded in RPA+", "program": "dft", "how": "The value in RPA+ on HSE06's orbitals, plus the change when coupled cluster with singles, doubles and perturbative triples replaces it for 58 electrons on and around 1 Cu and 5 O, in the same cell and at the same k-point. It keeps about 8 to 11 virtual natural orbitals for each occupied one, with an MP2 correction for more. The rest of the crystal stays in RPA+.", "known_error": "It missed 5 measured barriers in oxides by 0.46 eV on average (at worst 1.13 too low). A larger region or more virtual orbitals moved it by up to 0.03 eV in five simple closed-shell hops.", "barrier_eV": 0.07, "each_run_with_its_scf_and_rpa": ["67.9 minutes on 32 vCPUs, with 39 GiB", "61.0 minutes on 32 vCPUs, with 39 GiB"]}], "warnings_in_those_runs": {"correlation_precision": "With these settings, the correlated method runs partly below double precision."}, "structures": {"about": "r²SCAN's places in the smaller cell, in Å, of the atoms near the change, at the minimum and then at the saddle, where like atoms are paired by nearness. The saddle needn't lie beside the minimum, so the arrows needn't show a single hop, and an atom's periodic image may be nearer to the guest than the place that is shown. A star marks CCSD(T)'s region.", "unit_cell_ang": [[6.624, 0.0, 0.0], [0.0, 6.624, 0.0], [0.0, 0.0, 5.988]], "supercell_ang": [[-6.624, 6.624, 5.988], [6.624, -6.624, 5.988], [6.624, 6.624, -5.988]], "atoms": ["Cu* 0.00 0.00 0.00 → -0.05 0.01 -0.74", "O* -1.84 -0.38 -0.46 → -1.89 -0.42 -0.45", "O* 1.71 -0.44 -1.03 → 1.78 -0.42 -1.03", "O* 0.38 1.84 0.47 → 0.37 1.75 0.43", "O* 0.43 -1.71 1.05 → 0.41 -1.63 1.06", "O* -0.49 1.72 -1.90 → -0.48 1.75 -1.91", "Si 1.72 -1.72 0.01 → 1.68 -1.69 0.03", "O -0.48 -1.60 -2.53 → -0.51 -1.63 -2.54", "Si -1.74 -1.64 -1.51 → -1.78 -1.69 -1.51", "Zr -1.82 1.82 0.01 → -1.80 1.81 0.04", "O -1.72 0.49 1.91 → -1.71 0.50 1.90", "Zr 1.65 1.76 -1.52 → 1.70 1.81 -1.53", "Si 1.64 1.74 1.52 → 1.61 1.72 1.50", "Zr -1.76 -1.65 1.54 → -1.73 -1.63 1.53", "O 1.59 0.48 2.54 → 1.61 0.48 2.55", "O 1.60 0.49 -3.39 → 1.60 0.50 -3.38", "Zr 1.62 -1.62 -3.01 → 1.63 -1.63 -3.01", "Si -1.70 1.71 -2.98 → -1.71 1.72 -2.99"]}, "run_times": ["r²SCAN single point, in the DFT code, 2 runs (97 atoms): 12 s each on 16 vCPUs (AMD EPYC).", "HSE06 single point, in the DFT code, 2 runs (97 atoms): 49 to 50 s each on 16 vCPUs (AMD EPYC).", "RPA+ single point on r²SCAN's orbitals, in the DFT code, 2 runs (97 atoms): 1,157 to 1,273 s each on 32 vCPUs (AMD EPYC).", "RPA+ single point on HSE06's orbitals, in the DFT code, 2 runs (97 atoms): 1,534 to 1,743 s each on 32 vCPUs (AMD EPYC).", "CCSD(T) within RPA+ single point on HSE06's orbitals, in the DFT code, 2 runs (97 atoms): 3,664 to 4,076 s each on 32 vCPUs (AMD EPYC)."]}